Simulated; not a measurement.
{"formula": "Ca2NF", "space_group": "R3m", "property": "orbital make-up of the electronic states", "method": {"name": "r²SCAN, with Löwdin's projections of the states", "program": "our DFT code", "known_error": "In our tests on 61 crystals, our DFT code and VASP agreed within 0.05 eV on a centre and 1 point on a share nine times in ten, but another choice of orbitals often changes a share by 10 to 60% of itself, and typically moves a centre by 0.1 eV, or by 0.3 for an early metal's d and 0.7 for a metal's p."}, "notes": ["Our DFT code projects the states on free atoms' orbitals, made orthogonal by Löwdin's method, and our own script averages over energy, so counts and shares are approximate.", "A shell's centre is the mean energy of the middle 80% of its filled states, over all its element's atoms, and its marks are the means around their 10% and 90% points. Its count includes its share of the bonds, so a formally empty shell has one too.", "What a shell has below the lowest energy that is counted, as in the 2s bands of N, O and F, is left out, so its count can be short.", "Energies are from the valence-band top, and states are counted down to −12 eV. A shell may have gaps between its marks, so its centre is a mean and needn't be a level. Weight in a distant band can pull a mark far out, and the centre too.", "The shares of the highest filled and the lowest empty state are means over any states that are degenerate with them. Those within 0.3 eV can differ, since a flatter band nearby can outweigh that state.", "The empty d shell of Ca is projected on for the shares, and not for the counts.", "The d shell of Ca is wide enough to take in part of the neighbours' states, so its weight in the filled states can be too high.", "The remaining notes are on the crystal's structure and ground state.", "The gap in r²SCAN is typically 20 to 30% too narrow, by our tests."], "caution": "Some of these results are doubtful; see the notes after them.", "values": {"filled_shells": {"N 2p": {"electrons_per_atom": 4.9, "centre_eV": -0.51, "lower_mark_eV": -1.2, "upper_mark_eV": 0.0}, "F 2p": {"electrons_per_atom": 5.8, "centre_eV": -5.96, "lower_mark_eV": -6.3, "upper_mark_eV": -5.7}}, "shares_within_0.3_eV_of_the_valence_band_top_percent": {"N 2p": 75, "Ca 3d": 22, "the rest": 3}, "shares_within_0.3_eV_of_the_conduction_band_bottom_percent": {"Ca 3d": 5, "N 2p": 4, "F 2p": 1, "the rest": 91}, "shares_of_the_highest_filled_state_percent": {"N 2p": 75, "Ca 3d": 24, "the rest": 1}, "shares_of_the_lowest_empty_state_percent": {"Ca 3d": 2, "the rest": 97}}, "structure": {"cell": {"a": 3.468, "c": 18.011}, "sites": [["Ca", "3a", 0, 0, 0], ["Ca", "3a", 0, 0, 0.1921], ["N", "3a", 0, 0, 0.5953], ["F", "3a", 0, 0, 0.4223]], "relaxed_in": "r²SCAN", "starting_structure": "a calculated one from the Alexandria database"}, "ground_state": {"method": "r²SCAN", "program": "our DFT code", "energy_above_hull_meV_per_atom": 79, "magnetic_order": "none"}, "notes_on_the_results": {"notes": ["The rest of the states lies in shells that aren't named, such as most elements' outer s, or in no orbital, as between the atoms. At the conduction-band bottom it is so large that the named shells are a poor description. Most metals' empty p shells aren't projected on, so their neighbours' counts and shares take in part of that weight.", "The remaining notes are on the crystal's structure and ground state.", "The crystal lies 79 meV per atom above another structure of this formula, one from the Materials Project in space group I4_1/amd."]}, "run_times": {"this_property": ["Our DFT code, r²SCAN single point with density of states, 2 runs (4 atoms, 9×9×9 k-mesh, 19×19×19 k-mesh for the density of states): 31 to 56 s each on 4 vCPUs (Intel Xeon).", "Of these, the runs added for the analysis of the shells (methods run: r²SCAN) used 2.1 vCPU-minutes.", "Of these, the runs added for the analysis of the band edges (methods run: r²SCAN) used 3.7 vCPU-minutes.", "A calculation may also rest on runs that weren't added for it."]}}